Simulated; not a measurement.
{"material": "amorphous Al₀.₇B₀.₃O₁.₅ on 4H-SiC", "family": "amorphous insulators on GaN and silicon carbide", "design": {"channel": "4H-SiC", "host": "Al", "guest": "B", "share": 0.3, "nitrogen": 0}, "what": "one cell of amorphous Al₀.₇B₀.₃O₁.₅", "formula": "Al35B15O75", "method": "Quenched from the melt with the learned potential PET-MAD, which also gave the vibrations, and relaxed with its cell in r²SCAN (our DFT code). The gap with vibrations is from one snapshot, so its difference from the gap at rest is noisy. A gap is at Γ. It passes over one filled level for every 20 anions, and up to as many empty ones that are spread over fewer than ten atoms. The optical permittivity is from r²SCAN in VASP.", "check_against_measurements": {"summary": "Barriers for holes were compared with 18 photoemission values from three groups, mostly of simple oxides on GaN. A change of insulator within one group's values was 0.63 eV off, against 1.03 eV for predicting no change, but among the metal oxides alone it was hardly better than predicting no change. Barriers for electrons failed the same check (1.6 eV off, no better than no change), and oxynitrides, the interface's own dipole and the other properties are unchecked.", "properties": {"barrier for holes": {"bar": "missed, with an error in a change of 0.63 eV, where 0.5 was allowed and predicting no change gives 1.03", "least_change_taken_as_resolved": "0.65 eV"}}, "failed": {"barrier for electrons": "an error in a change of 1.63 eV, against a bar of 0.50 and 1.60 for predicting no change"}}, "known_limit": "Against 12 measured cases on GaN and SiC, ten of this method's conduction edges were within about 0.8 eV, as often high as low. MgO's was about 3 eV too low, and that of an oxide of Al and Ti 1.5 eV too high. So a change in the barrier for electrons between insulators was no better than predicting none.", "caveats": ["By our own rule, a cell is partly crystallised if its cations' strongest Bragg peak is over half a perfect crystal's. Glassy ones have 0.15 to 0.4 of it, and some lie between.", "The hybrid's gaps of these glasses can miss those of real films by about 2 eV either way. Silica's is 9.9 eV against a measured 8.9 (Afanas'ev and Stesmans, 2000), and MgO's barriers on GaN are 2.3 eV for holes and 0.1 for electrons, against a measured 1.2 and 2.8 (Supardan and colleagues, 2019)."], "quench_ps": 14.1, "partly_crystallised": false, "density_g_cm3": 2.535, "optical_permittivity_zz": 2.451, "gap_ev": {"r2scan": 4.727, "hse06": 5.857, "dielectric_dependent_pbe0": 8.177, "dielectric_dependent_pbe0_with_vibrations": 8.034}, "cations": {"Al": {"anions_around": 4.429, "median_bond_angstrom": 1.798}, "B": {"anions_around": 3.067, "median_bond_angstrom": 1.376}}, "largest_force_left_ev_angstrom": 0.018, "structure_from_learned_potential": {"lattice_angstrom": [[11.493, 0.0, 0.0], [0.0, 11.493, 0.0], [0.0, 0.0, 11.493]], "sites_fractional": [["O", 0.1871, 0.3717, 0.9229], ["O", 0.1363, 0.3733, 0.1238], ["O", 0.1693, 0.956, 0.9334], ["O", 0.7034, 0.5843, 0.0367], ["Al", 0.5236, 0.9086, 0.8053], ["O", 0.2797, 0.6013, 0.1401], ["Al", 0.5673, 0.6891, 0.7323], ["O", 0.6524, 0.021, 0.3555], ["Al", 0.632, 0.3602, 0.6709], ["O", 0.2669, 0.7655, 0.2817], ["O", 0.1345, 0.8908, 0.1464], ["O", 0.718, 0.976, 0.0574], ["Al", 0.7586, 0.7682, 0.3696], ["O", 0.8528, 0.5597, 0.84], ["Al", 0.5364, 0.9359, 0.4148], ["O", 0.4387, 0.34, 0.8687], ["Al", 0.8355, 0.4087, 0.856], ["Al", 0.1225, 0.973, 0.7905], ["Al", 0.2628, 0.138, 0.7429], ["Al", 0.2972, 0.8849, 0.3708], ["B", 0.7758, 0.5215, 0.3326], ["B", 0.16, 0.0069, 0.1917], ["B", 0.8319, 0.6066, 0.7372], ["Al", 0.1624, 0.0518, 0.4578], ["O", 0.0697, 0.0842, 0.1667], ["Al", 0.8174, 0.6707, 0.1035], ["B", 0.7357, 0.0952, 0.3278], ["O", 0.9109, 0.9122, 0.0514], ["Al", 0.2294, 0.7569, 0.1235], ["O", 0.8214, 0.3788, 0.0133], ["O", 0.6115, 0.7991, 0.3989], ["Al", 0.5044, 0.6961, 0.4535], ["O", 0.0939, 0.1223, 0.7575], ["O", 0.6022, 0.1541, 0.9159], ["B", 0.9116, 0.3118, 0.0603], ["O", 0.2375, 0.9275, 0.5072], ["Al", 0.7051, 0.124, 0.7981], ["Al", 0.9609, 0.2051, 0.7363], ["O", 0.2609, 0.9769, 0.7177], ["O", 0.6185, 0.0072, 0.7371], ["O", 0.505, 0.938, 0.1281], ["O", 0.853, 0.8433, 0.4522], ["Al", 0.8167, 0.932, 0.1719], ["Al", 0.9391, 0.8996, 0.5553], ["O", 0.0484, 0.7948, 0.5946], ["O", 0.4829, 0.0033, 0.5443], ["O", 0.769, 0.41, 0.372], ["O", 0.3802, 0.3649, 0.1878], ["O", 0.2649, 0.5101, 0.7939], ["O", 0.7315, 0.6678, 0.7073], ["O", 0.222, 0.1645, 0.5414], ["Al", 0.3602, 0.9043, 0.6031], ["B", 0.1119, 0.3471, 0.0133], ["O", 0.0008, 0.4347, 0.4846], ["O", 0.0094, 0.184, 0.3872], ["O", 0.212, 0.5066, 0.3216], ["O", 0.7613, 0.6131, 0.4131], ["O", 0.8991, 0.2681, 0.167], ["O", 0.2602, 0.2896, 0.6932], ["B", 0.4594, 0.8332, 0.0813], ["O", 0.6851, 0.3856, 0.8168], ["B", 0.0523, 0.6321, 0.9951], ["Al", 0.5106, 0.3128, 0.1448], ["B", 0.0968, 0.7028, 0.5593], ["O", 0.0168, 0.0291, 0.5128], ["B", 0.1854, 0.4831, 0.8762], ["O", 0.3423, 0.8391, 0.0507], ["O", 0.4914, 0.4146, 0.666], ["Al", 0.7093, 0.4488, 0.1049], ["O", 0.6037, 0.7914, 0.8461], ["O", 0.7366, 0.21, 0.36], ["O", 0.4245, 0.1468, 0.7207], ["O", 0.933, 0.3612, 0.7411], ["O", 0.5104, 0.1545, 0.1312], ["O", 0.2807, 0.0493, 0.1295], ["O", 0.1178, 0.7348, 0.0088], ["B", 0.7962, 0.8955, 0.9815], ["O", 0.7897, 0.5428, 0.2181], ["Al", 0.3609, 0.4001, 0.7443], ["Al", 0.726, 0.5884, 0.5692], ["Al", 0.5425, 0.1002, 0.6411], ["Al", 0.2546, 0.4465, 0.1792], ["O", 0.5482, 0.5869, 0.8533], ["O", 0.6533, 0.3416, 0.2189], ["O", 0.1908, 0.9994, 0.3157], ["Al", 0.9673, 0.1573, 0.2436], ["Al", 0.3059, 0.0014, 0.9804], ["O", 0.0955, 0.552, 0.919], ["Al", 0.3161, 0.6204, 0.2935], ["O", 0.799, 0.939, 0.868], ["O", 0.8441, 0.168, 0.8222], ["Al", 0.9059, 0.4239, 0.5985], ["O", 0.4618, 0.9882, 0.9234], ["O", 0.8353, 0.056, 0.2641], ["O", 0.9321, 0.2089, 0.5819], ["Al", 0.6243, 0.6937, 0.9626], ["B", 0.7213, 0.3182, 0.3149], ["O", 0.4477, 0.8205, 0.7033], ["Al", 0.1408, 0.4723, 0.4532], ["O", 0.1538, 0.618, 0.5219], ["O", 0.8898, 0.5812, 0.6325], ["B", 0.8891, 0.9226, 0.7934], ["O", 0.5256, 0.7408, 0.0687], ["O", 0.4156, 0.9806, 0.3293], ["B", 0.9773, 0.1477, 0.4947], ["O", 0.5738, 0.6405, 0.5784], ["Al", 0.057, 0.8814, 0.0089], ["O", 0.3054, 0.1389, 0.8997], ["O", 0.004, 0.3003, 0.9849], ["O", 0.9984, 0.8888, 0.835], ["Al", 0.4164, 0.0476, 0.1959], ["O", 0.8744, 0.9469, 0.6807], ["O", 0.4058, 0.8122, 0.4732], ["Al", 0.4509, 0.1854, 0.8695], ["Al", 0.5792, 0.0435, 0.0292], ["O", 0.649, 0.2072, 0.6637], ["O", 0.9545, 0.6228, 0.0586], ["O", 0.2382, 0.3726, 0.5082], ["B", 0.2379, 0.2787, 0.5734], ["O", 0.7401, 0.4342, 0.5903], ["O", 0.8, 0.7867, 0.223], ["O", 0.7653, 0.7772, 0.9971], ["O", 0.4485, 0.6013, 0.3559], ["O", 0.577, 0.4001, 0.0371], ["Al", 0.5579, 0.4377, 0.8907]]}, "structure_after_r2scan": {"lattice_angstrom": [[11.342, 0.265, 0.435], [0.265, 11.32, -0.038], [0.435, -0.038, 11.788]], "sites_fractional": [["O", 0.1918, 0.387, 0.9201], ["O", 0.1294, 0.4018, 0.1178], ["O", 0.1592, 0.9589, 0.9462], ["O", 0.7023, 0.5823, 0.0352], ["Al", 0.5215, 0.9033, 0.8071], ["O", 0.2892, 0.6037, 0.1495], ["Al", 0.5704, 0.6859, 0.7284], ["O", 0.6494, 0.0047, 0.334], ["Al", 0.6508, 0.3445, 0.6676], ["O", 0.2731, 0.766, 0.2932], ["O", 0.1318, 0.8961, 0.17], ["O", 0.7138, 0.9762, 0.0554], ["Al", 0.7658, 0.7682, 0.3673], ["O", 0.8359, 0.5718, 0.83], ["Al", 0.5363, 0.9308, 0.4142], ["O", 0.4406, 0.3375, 0.859], ["Al", 0.8313, 0.4186, 0.8536], ["Al", 0.1251, 0.9723, 0.8028], ["Al", 0.2677, 0.1369, 0.7615], ["Al", 0.298, 0.8834, 0.3851], ["B", 0.7663, 0.5182, 0.3249], ["B", 0.1598, 0.0139, 0.213], ["B", 0.8319, 0.6096, 0.7235], ["Al", 0.1608, 0.0592, 0.471], ["O", 0.0693, 0.0963, 0.1934], ["Al", 0.8109, 0.6678, 0.1], ["B", 0.7169, 0.0965, 0.3148], ["O", 0.9098, 0.914, 0.0494], ["Al", 0.2307, 0.7566, 0.142], ["O", 0.8217, 0.3777, 0.0047], ["O", 0.6138, 0.7901, 0.4026], ["Al", 0.5087, 0.6853, 0.4584], ["O", 0.1012, 0.1246, 0.7664], ["O", 0.6019, 0.143, 0.912], ["B", 0.9131, 0.3162, 0.0568], ["O", 0.2408, 0.9395, 0.5226], ["Al", 0.7176, 0.0988, 0.7957], ["Al", 0.9681, 0.209, 0.744], ["O", 0.2701, 0.9744, 0.7314], ["O", 0.6231, 0.9924, 0.736], ["O", 0.4985, 0.9309, 0.1254], ["O", 0.8468, 0.858, 0.4422], ["Al", 0.8024, 0.9348, 0.1695], ["Al", 0.9272, 0.913, 0.5433], ["O", 0.0378, 0.802, 0.5676], ["O", 0.4913, 0.0003, 0.5469], ["O", 0.7392, 0.4093, 0.3662], ["O", 0.3688, 0.3574, 0.1831], ["O", 0.2764, 0.5086, 0.7774], ["O", 0.7334, 0.6728, 0.6854], ["O", 0.2057, 0.1894, 0.5214], ["Al", 0.3653, 0.9026, 0.6103], ["B", 0.1154, 0.363, 0.0123], ["O", 0.0284, 0.4215, 0.4907], ["O", 0.9374, 0.2058, 0.3925], ["O", 0.2215, 0.5067, 0.3271], ["O", 0.7747, 0.6086, 0.407], ["O", 0.8901, 0.2809, 0.1638], ["O", 0.2688, 0.2771, 0.6897], ["B", 0.4535, 0.8288, 0.0785], ["O", 0.6898, 0.3795, 0.8102], ["B", 0.057, 0.637, 0.9986], ["Al", 0.5056, 0.3086, 0.138], ["B", 0.0951, 0.7057, 0.551], ["O", 0.0049, 0.0467, 0.5054], ["B", 0.1958, 0.4948, 0.8657], ["O", 0.3349, 0.8395, 0.0549], ["O", 0.5074, 0.3931, 0.6515], ["Al", 0.7009, 0.4462, 0.1006], ["O", 0.6075, 0.7857, 0.8437], ["O", 0.6898, 0.209, 0.3534], ["O", 0.4317, 0.1356, 0.7314], ["O", 0.9458, 0.3666, 0.752], ["O", 0.5071, 0.1489, 0.132], ["O", 0.2775, 0.0503, 0.1424], ["O", 0.1146, 0.7344, 0.0415], ["B", 0.7975, 0.8949, 0.9792], ["O", 0.7787, 0.5386, 0.2123], ["Al", 0.3722, 0.39, 0.7283], ["Al", 0.7354, 0.5762, 0.5606], ["Al", 0.5547, 0.09, 0.6438], ["Al", 0.2483, 0.4532, 0.1816], ["O", 0.5531, 0.5821, 0.8487], ["O", 0.6367, 0.3461, 0.2122], ["O", 0.1903, 0.0017, 0.3316], ["Al", 0.9465, 0.1705, 0.249], ["Al", 0.2981, 0.0026, 0.9926], ["O", 0.114, 0.5826, 0.9053], ["Al", 0.329, 0.6164, 0.2964], ["O", 0.8027, 0.9408, 0.8673], ["O", 0.8476, 0.1614, 0.8205], ["Al", 0.9243, 0.4072, 0.6017], ["O", 0.4572, 0.9837, 0.9285], ["O", 0.8228, 0.0679, 0.2478], ["O", 0.9376, 0.2295, 0.594], ["Al", 0.6288, 0.6876, 0.9538], ["B", 0.6914, 0.3205, 0.31], ["O", 0.4555, 0.8153, 0.7048], ["Al", 0.1645, 0.4727, 0.464], ["O", 0.1667, 0.62, 0.5283], ["O", 0.9013, 0.5718, 0.6273], ["B", 0.8927, 0.923, 0.7814], ["O", 0.5199, 0.732, 0.0609], ["O", 0.4159, 0.9771, 0.335], ["B", 0.9544, 0.1665, 0.4956], ["O", 0.5762, 0.6255, 0.5765], ["Al", 0.0618, 0.8858, 0.042], ["O", 0.3015, 0.1417, 0.9116], ["O", 0.0166, 0.3018, 0.9897], ["O", 0.0039, 0.8863, 0.8058], ["Al", 0.4132, 0.0439, 0.2036], ["O", 0.8627, 0.9526, 0.676], ["O", 0.4042, 0.8066, 0.4819], ["Al", 0.4526, 0.181, 0.8722], ["Al", 0.5733, 0.0378, 0.0259], ["O", 0.6668, 0.1886, 0.6628], ["O", 0.9517, 0.6138, 0.0494], ["O", 0.2726, 0.3883, 0.527], ["B", 0.2468, 0.2844, 0.5736], ["O", 0.7601, 0.422, 0.588], ["O", 0.7983, 0.7857, 0.2188], ["O", 0.7678, 0.7763, 0.9942], ["O", 0.4592, 0.5968, 0.357], ["O", 0.5736, 0.3957, 0.0299], ["Al", 0.5557, 0.432, 0.8868]]}, "run_times": ["r²SCAN and HSE06 on the channel's crystal in our DFT code (8 atoms): 8 s on 16 vCPUs (Intel Xeon).", "melt, quench and vibrations of the glass with PET-MAD, 6 runs (125 atoms): 1,975 to 2,068 s each on 4 vCPUs (AMD EPYC).", "r²SCAN relaxation of the glass in our DFT code, 6 runs (125 atoms): 173 to 475 s each on 16 vCPUs (AMD EPYC, Intel Xeon).", "levels of the glass in our DFT code, once with HSE06 and twice with dielectric-dependent PBE0, 6 runs (125 atoms): 209 to 806 s each on 16 vCPUs (AMD EPYC).", "melt and quench of the insulator on the channel with PET-MAD, 10 runs (295 atoms): 1,276 to 2,030 s each on 16 vCPUs (AMD EPYC).", "r²SCAN relaxation of the stack in our DFT code, 10 runs (391 atoms): 127 to 866 s each on 16 vCPUs (AMD EPYC, Intel Xeon)."]}